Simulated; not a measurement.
{"formula": "VW3Cr4", "space_group": "P4/mmm", "property": "Bader charges", "method": {"name": "r²SCAN, with Bader's analysis of the density", "program": "our DFT code", "known_error": "In our tests on over 100 crystals, our DFT code's and VASP's mean charges of an element differed by 0.01 e in the median, and by about 0.3 e at most, in perchlorates, where our DFT code's match a calculation with all the electrons."}, "notes": ["Sites are numbered by element in the order of the structure's list, and are given only where an element's atoms differ by 0.05 e or more.", "A Bader charge is not an oxidation state: in a salt it's usually smaller, and in an alloy it also counts how the atoms share the space.", "Our own script averages the atoms' charges, and gives any maximum of the density on a bond between two like atoms of a non-metal or metalloid to those atoms.", "Electrons between the atoms, as in an electride, count as an atom's unless the density has a maximum there.", "The values leave out spin–orbit coupling.", "The remaining notes are on the crystal's structure and ground state.", "r²SCAN puts the magnetic metals Cr, Fe and Co too low in energy beside many of their compounds, so one that has been made can seem unstable, most of all where that element is among its competing phases.", "r²SCAN can give a metal moments that are too large, or that the real one lacks, and can choose the wrong order."], "values": {"mean_charges_e": {"V": 0.6, "W": -0.32, "Cr": 0.09}, "charges_of_unlike_sites_e": {"W1": -0.26, "W2": -0.35, "Cr1": -0.06, "Cr2": 0.24}, "mean_basin_volumes_Å3": {"V": 11.2, "W": 16.8, "Cr": 11.5}}, "structure": {"cell": {"a": 2.998, "c": 11.954}, "sites": [["V", "1a", 0, 0, 0], ["W", "1b", 0, 0, 0.5], ["W", "2g", 0, 0, 0.2473], ["Cr", "2h", 0.5, 0.5, 0.1217], ["Cr", "2h", 0.5, 0.5, 0.374]], "relaxed_in": "r²SCAN", "starting_structure": "a calculated one from the Alexandria database"}, "ground_state": {"method": "r²SCAN", "program": "our DFT code", "energy_above_hull_meV_per_atom": 143, "magnetic_order": "ferrimagnetic"}, "run_times": {"this_property": ["Our DFT code, r²SCAN single point with Bader charges (8 atoms, 864 k-points, spin-polarised): 2.2 min on 4 vCPUs (AMD EPYC)."]}}